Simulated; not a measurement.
{"formula": "NiMn3O8", "space_group": "R-3m", "property": "magnetic ground state among collinear orders", "method": {"name": "r²SCAN+U (U = 2.4 eV on Ni and 1.7 eV on Mn)", "program": "dft", "known_error": "On oxides and halides with a U in our tests, it told rightly whether a magnet has a net moment or is an antiferromagnet in 158 of 184, missed measured ordered moments by 0.3 μB on average, and gave an order to 10 of 11 that really have none. Its competing phases and elements may have used any of our builds. Put on one zero, their energies agreed within 0.13 meV per atom in nine of ten, but about one magnetic run in fifty ended in another state."}, "notes": ["The moments are spins alone, and a site's is that within a sphere whose radius is about 0.4 of its atom's shortest bond.", "A label such as O1 counts that element's sites, in the structure's order.", "In our tests on oxides, the gap in r²SCAN with a U missed measured ones by 0.5 eV on average, and was about as often too wide as too narrow."], "caution": "Some of these results are doubtful; see the notes after them.", "structure": {"cell": {"a": 5.706, "c": 13.668}, "sites": [["Ni", "3a", 0, 0, 0], ["Mn", "9d", 0.5, 0, 0.5], ["O", "6c", 0, 0, 0.2373], ["O", "18h", 0.1468, 0.8532, 0.0866]], "relaxed_in": "r²SCAN+U (U = 2.4 eV on Ni and 1.7 eV on Mn)", "starting_structure": "a calculated one from the Alexandria database"}, "values": {"magnetic_order": "antiferromagnetic", "kind_of_order_is_decided_in_this_method": true, "net_moment_μB_per_formula_unit": 0.0, "site_moments_μB": {"Mn": [2.69, -2.69], "O1": [0.04, -0.04], "O2": [0.06, -0.06]}, "list_of_orders": [{"order": "the ground state's order (spins opposed in none of the Mn–Mn pairs at 2.85 Å, all at 4.84 Å and none at 4.94 Å)", "energy_meV_per_magnetic_atom": -2.6}, {"order": "parallel spins", "energy_meV_per_magnetic_atom": 0}, {"order": "spins opposed in 1/3 of the Mn–Mn pairs at 2.85 Å, 1/3 at 4.84 Å and 2/3 at 4.94 Å", "energy_meV_per_magnetic_atom": 2.4}, {"order": "spins opposed in 2/3 of the Mn–Mn pairs at 2.85 Å, 1/3 at 4.84 Å and 1/3 at 4.94 Å", "energy_meV_per_magnetic_atom": 6.1}]}, "ground_state": {"method": "r²SCAN+U", "program": "dft", "energy_above_hull_meV_per_atom": 122}, "notes_on_the_results": {"notes": ["By their coarse meshes of k-points, the list's energies can be several meV off.", "Another structure of this formula, one from the Materials Project in space group R-3m too but with its atoms arranged differently, lies 9 meV per atom below the crystal.", "Spins are parallel out to 2.85 Å, and opposed in all of the Mn–Mn pairs at 4.84 Å and in none at 4.94 Å. The spins form alternating (001) layers, 4.6 Å apart.", "This is the lowest state found from eight collinear starts. The list's distances and energies, per Mn, are from rougher runs with fewer k-points, on the structure relaxed from parallel spins. With the full k-points, and relaxed only where that promised a gain, this state lies 2.5 meV per Mn below parallel spins. Relaxing this order promised next to no gain, so its structure is the one to which the parallel start relaxed. The list leaves out further states, from +8.5 up."]}}